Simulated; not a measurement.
{"formula": "Ba3CaSe4", "space_group": "Cmmm", "property": "spin–orbit splittings at the band edges", "method": {"name": "r²SCAN with spin–orbit coupling", "program": "dft", "known_error": "In our tests on 11 semiconductors with no atom heavier than tellurium, r²SCAN's split-off energies were typically 5% under the measured ones (in Carrier and Wei, arXiv:cond-mat/0403409), while its gaps are usually too narrow, and its spin splittings have had only one test against measurement (Sakano et al., arXiv:1205.3005)."}, "notes": ["The bands, and so the gap, were made self-consistent with spin–orbit coupling, with no atom moved.", "The crystal has an inversion, which with time reversal keeps every level twofold, so no band's spins are split.", "Coordinates of k are in the reciprocal axes of the conventional cell.", "The remaining notes are on the crystal's structure and ground state.", "The gap in r²SCAN+rVV10 is typically 20 to 30% too narrow, by our tests."], "values": {"r²SCAN_gap_without_the_coupling_eV": 2.28, "r²SCAN_gap_with_the_coupling_eV": 2.14, "valence_top_at": "Γ", "conduction_bottom_at": "zone-boundary point k = (0, 1, 0.5)", "valence_spin_splitting_meV": 0, "valence_spin_splitting_coefficient_α_eV_Å": 0, "conduction_spin_splitting_meV": 0, "conduction_spin_splitting_coefficient_α_eV_Å": 0}, "structure": {"cell": {"a": 9.125, "b": 12.893, "c": 4.561}, "sites": [["Ba", "2a", 0, 0, 0], ["Ba", "4f", 0.25, 0.25, 0.5], ["Ca", "2b", 0.5, 0, 0], ["Se", "4h", 0.2667, 0, 0.5], ["Se", "4i", 0, 0.2593, 0]], "relaxed_in": "r²SCAN+rVV10", "starting_structure": "a calculated one from the Alexandria database"}, "ground_state": {"method": "r²SCAN+rVV10", "program": "dft", "energy_above_hull_meV_per_atom": 47, "magnetic_order": "none"}, "notes_on_the_results": {"notes": ["Without the coupling, the valence edge at Γ has three levels within 5.8 meV. With it, the second pair of levels there lies 8.7 meV lower than the first, and the third 399 meV lower. The closest fit to one threefold level has a split-off energy of 395 meV. That doesn't count as a value, since without the coupling another level lies 378 meV lower, and the coupling here may be strong enough to mingle the two.", "Without the coupling, the conduction edge isn't a threefold level that lies clear of the other bands, so it gets no split-off energy."]}, "run_times": {"this_property": ["r²SCAN single point, 2 runs (8 atoms): 4 s (32 k-points) and 8 s (128 k-points) on 4 vCPUs (AMD EPYC).", "r²SCAN single point with band energies, 2 runs (8 atoms, 32 k-points): 9 s (bands at 15 k-points) and 22 s (bands at 63 k-points) on 4 vCPUs (AMD EPYC).", "r²SCAN+SOC single point with band energies (8 atoms, 32 k-points, with a search for the band edges over many further k-points): 16 s on 16 vCPUs (AMD EPYC).", "Together these used 7.1 vCPU-minutes."]}}